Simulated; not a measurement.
{"formula": "K2AgVCl6", "space_group": "C2/m", "property": "orbital make-up of the electronic states", "method": {"name": "r²SCAN+U+rVV10 (U = 1 eV on V), with Löwdin's projections of the states", "program": "our DFT code", "known_error": "In our tests on eleven compounds of Cr to Ni, VASP's U, which acts on other orbitals than our DFT code's, gave the d states 1 to 9 points more of the valence edge, in one made the lowest empty state another band's, and moved the d states' centre up by up to 0.4 eV and the anion's p down by up to 0.6 in the five where those were compared, while another choice of orbitals often changes a share by 10 to 60% of itself."}, "notes": ["Our DFT code projects the states on free atoms' orbitals, made orthogonal by Löwdin's method, and our own script averages over energy, so counts and shares are approximate.", "A shell's centre is the mean energy of the middle 80% of its filled states, over all its element's atoms, and its marks are the means around their 10% and 90% points. Its count includes its share of the bonds, so a formally empty shell has one too.", "Energies are from the valence-band top, and states are counted down to −12 eV, or −17 for K 3p, V 3d and Cl 3p. A shell may have gaps between its marks, so its centre is a mean and needn't be a level. Weight in a distant band can pull a mark far out, and the centre too.", "The U lowers the filled states of the shell that it acts on and raises the empty ones, so these figures depend on its size.", "The shares of the highest filled and the lowest empty state are means over any states that are degenerate with them. Those within 0.3 eV can differ, since a flatter band nearby can outweigh that state.", "The rest of the states lies in shells that aren't named, such as most elements' outer s, or in no orbital, as between the atoms. Most metals' empty p shells aren't projected on, so their neighbours' counts and shares take in part of that weight.", "The remaining notes are on the crystal's structure and ground state.", "In our tests on five chlorides and bromides, the gap in r²SCAN with a U was up to 1.5 eV too narrow.", "r²SCAN+U+rVV10 can choose the wrong magnetic order, or give one to a crystal that really has none.", "With a U, an order of the d orbitals can distort a crystal far more than it really does."], "caution": "The crystal's structure or ground state is in some doubt; see the notes after the results.", "structure": {"cell": {"a": 11.605, "b": 6.84, "c": 6.613, "beta": 103.7}, "sites": [["K", "4i", 0.328, 0, 0.2625], ["Ag", "2a", 0, 0, 0], ["V", "2c", 0, 0, 0.5], ["Cl", "4i", 0.1716, 0, 0.7985], ["Cl", "8j", 0.088, 0.2458, 0.3302]], "relaxed_in": "r²SCAN+U+rVV10 (U = 1 eV on V)", "starting_structure": "a calculated one, made by putting other elements into a structure from the Materials Project or the Crystallography Open Database and relaxing it with the learned potential PET-OMat"}, "values": {"filled_shells": {"K 3p": {"electrons_per_atom": 6.0, "centre_eV": -12.55, "lower_mark_eV": -12.6, "upper_mark_eV": -12.5}, "Ag 4d": {"electrons_per_atom": 9.9, "centre_eV": -1.8, "lower_mark_eV": -3.5, "upper_mark_eV": -0.2}, "V 3d": {"electrons_per_atom": 3.4, "centre_eV": -2.05, "lower_mark_eV": -5.1, "upper_mark_eV": -0.3}, "Cl 3p": {"electrons_per_atom": 5.6, "centre_eV": -2.63, "lower_mark_eV": -4.0, "upper_mark_eV": -1.0}}, "shares_within_0.3_eV_of_the_valence_band_top_percent": {"Cl 3p": 48, "Ag 4d": 41, "V 3d": 10, "the rest": 2}, "shares_within_0.3_eV_of_the_conduction_band_bottom_percent": {"V 3d": 84, "Cl 3p": 13, "Ag 4d": 1, "the rest": 2}, "shares_of_the_highest_filled_state_percent": {"Cl 3p": 53, "Ag 4d": 44, "V 3d": 3, "the rest": 1}, "shares_of_the_lowest_empty_state_percent": {"V 3d": 86, "Cl 3p": 11, "the rest": 2}}, "ground_state": {"method": "r²SCAN+U+rVV10", "program": "our DFT code", "energy_above_hull_meV_per_atom": 22, "magnetic_order": "antiferromagnetic", "kind_of_order_is_decided_in_this_method": false}, "notes_on_the_results": {"notes": ["The highest energy at which K 3p holds most of the states is −12.49 eV, and the next band begins 7.60 eV above that.", "The remaining notes are on the crystal's structure and ground state.", "The crystal's relaxation began in space group P-3m1 with 10 atoms in the primitive cell, and didn't keep that symmetry.", "Another structure of this formula, one from Alexandria in space group P-1, lies 17 meV per atom below the crystal.", "The magnetic order is undecided, since the lowest states are too close to rank with confidence.", "The gap depends on the order: in r²SCAN+U+rVV10 and on the same k-points, another state, with a net moment of 2.0 μB per formula unit, has a gap that is 0.06 eV narrower.", "The electrons with a U may settle in several states, and this is the lowest that a search found in this cell."]}, "run_times": {"this_property": ["Our DFT code, r²SCAN+U+rVV10 single point with density of states (20 atoms, 75 k-points, 500-point k-mesh for the density of states, spin-polarised): 2.1 min on 16 vCPUs (Intel Xeon)."]}}